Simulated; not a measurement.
{"property": "binding of a point defect to a dislocation", "host": "GaAs", "host_structure": "zinc-blende", "dislocation": "Lomer edge dislocation", "burgers_vector": "1/2⟨110⟩, 4.01 Å long", "line": "⟨110⟩", "glide_plane": "{001}", "core": "Ga core", "form": "5/7 ring (rings as seen along the line)", "defect": "interstitial Zn", "series": ["Interstitials at the Lomer edge dislocation (Ga core) in GaAs, by defect", "Interstitial Zn at the dislocations of GaAs, by dislocation"], "definition": "The defect's energy in the perfect crystal less that at its best place found at the core, each over the same cell without it, so that a positive value means attraction. The defect is defined by the atoms added and removed, and may take any shape. The main value has the Fermi level 47% of the way up each method's own gap, which is about as near to the middle as the clean cores stay neutral in HSE06, and on each side the charge that HSE06 makes stable there, among those found. The cores' own bands keep their filling.", "cell": "A periodic cell of 560 atoms, 16.0 Å long along the line, has two straight dislocations of opposite sign. Each lies 20 Å from the nearest other, and the cell was strained to cancel its mean stress, except along the line. The two cores are chemically unlike, and can carry opposite charges, which shifts each one's electrostatic potential. One dislocation takes the defect.", "method": "Plane-wave PAW DFT in our DFT code, at 0 K, with no vibrations or spin–orbit coupling. Every run has a cutoff of 330 eV (the middle of its fade, and below the program's default for many elements), with our DFT code's larger frozen core for As, and Gaussian smearing of 0.01 eV. r²SCAN relaxed the structures, at its own lattice. The values in HSE06 and a dielectric-dependent r²SCAN hybrid (8.6% exact exchange, which is 1/ε∞ in r²SCAN) are single points on those. Each supercell's energy follows our DFT code's search for lower electronic states, magnetic ones included. The reference is a perfect supercell of 576 atoms with the same length along the line. Forces are under 0.02 eV/Å, at the k-point (¼, ¼, ¼). Charged cells have Kumagai and Oba's correction, with r²SCAN's static permittivity (a mean of 13.7), and the two cells are aligned by the potential at the atoms farthest from the cores. A charge counts only where our own test finds its carriers bound to the defect, and not spread through the cell or along a core. A carrier that only a hybrid's own relaxation would trap is missed.", "search": "At the core the learned potential PET-MAD made 94 relaxations, from unlike hollows and other places and from random leaps. At each charge of the main search another learned potential relaxed 74 starts. In 104 more in all, the interstitial had changed places with a near atom. DFT relaxed 19 structures: the lowest of those, and at other charges its own lowest and some with a bond opened. The perfect crystal was searched likewise, with 11 in DFT.", "known_errors": "This kind of calculation missed its small check against measurements. In Si, r²SCAN binds neutral O 44% and neutral B 90% more strongly than measured, and neutral Au 53% more weakly, though measurements average over sites. A weaker check of sites, mostly against images of nitride alloys, passed with 9 of 10: in eight cases in GaN, AlN and diamond (four from one experiment) r²SCAN puts the solute on the observed side of the core, as its size alone would, and in GaN it picks the dislocation that gathers more Al, but not the one that gathers more Mg. Binding energies in other hosts, and the charge levels, are unchecked. In 15 repeats, a cell with 1.8 times the atoms changed r²SCAN's binding by 0.025 eV (3%) on average, and by up to 0.08 eV (20%) for a charged dopant in GaAs. In 5, a longer line changed it by 0.016 eV (1%) on average. In 29 random cases, two searches from different seeds, one twice as wide and neither with exchanges of atoms, gave main values within 0.05 eV in 25. For a vacancy and an interstitial in SiC they differed by 0.6 and 0.7 eV (19 and 66%). In 6 cases the energy at some charge differed by over 0.1 eV, so the other charges and the levels are less sure. On 67 bindings in 14 semiconductors, r²SCAN in VASP differed by 0.024 eV (2%) on average, and at most by 0.18 eV (43%), for Cu in InP. That leaves out five in which VASP ended in another spin state, and those in which it gave no value. In 58 tests of r²SCAN, PBEsol and RPBE on small cells, these settings gave forces within 0.5% of those at 600 eV with the default cores.", "doubts": ["A charged defect's binding here includes the electrostatic potential of a charged line, which depends on the distance to the other core, and in a real crystal on its screening.", "Some of these results are doubtful; see the notes after them."], "charge": {"at_the_core": 2, "in_the_perfect_crystal": 2}, "binding_energy_eV": {"r²SCAN": 1.42, "HSE06": 1.44, "dielectric-dependent r²SCAN hybrid": 1.46}, "by_charge": {"+2": {"r²SCAN at the core": "2 As + 2 Ga at 2.50–2.95 Å, 0.0 μB", "r²SCAN in the perfect crystal": "4 As + 6 Ga at 2.51–2.94 Å, 0.0 μB", "binding_eV": {"r²SCAN": 1.42, "HSE06": 1.44}}, "+1": {"r²SCAN at the core": "3 As + 1 Ga at 2.35–2.88 Å, 1.0 μB", "r²SCAN in the perfect crystal": "4 As + 6 Ga at 2.52–2.93 Å, 1.0 μB", "binding_eV": {"r²SCAN": 1.58}}, "0": {"r²SCAN at the core": "3 As + 1 Ga at 2.37–2.80 Å, 0.0 μB", "r²SCAN in the perfect crystal": "4 As + 1 Ga at 2.34–2.58 Å, 0.0 μB", "binding_eV": {"r²SCAN": 1.66, "HSE06": 1.71}}, "−2": {"r²SCAN at the core": "leaves electrons in a band", "r²SCAN in the perfect crystal": "leaves electrons in a band"}}, "charge_levels": {"about": "Transitions between the charges that count, in eV above the perfect crystal's valence edge, so with no shallow, hydrogen-like ones. HSE06 has only the charges that r²SCAN makes stable in or near its gap, at the core or in the crystal. The core's are given only within the window in which the clean core stays neutral, as judged by the clean array's bands and by opening a bond to trap two carriers.", "r²SCAN": {"crystal's_gap": 0.96, "in_the_perfect_crystal": {"+2/0": 0.55}, "window": [0.24, 0.37], "at_the_core": "none found", "binding_eV_with_the_Fermi_level_at_the_window's_ends": [1.42, 1.42]}, "HSE06": {"crystal's_gap": 1.36, "in_the_perfect_crystal": {"+2/0": 0.78}, "window": [0.28, 0.69], "at_the_core": {"+2/0": 0.65}, "binding_eV_with_the_Fermi_level_at_the_window's_ends": [1.44, 1.53]}}, "by_place": {"about": "r²SCAN's binding at each unlike place that it relaxed, with the charge +2 there and in the perfect crystal. ", "columns": ["x from the core's middle (Å)", "y", "the clean site's volume (% over the crystal's)", "nearest atoms", "binding (eV)"], "rows": [[-0.3, 0.4, 8.5, "2 As + 2 Ga at 2.50–2.95 Å", 1.42], [0.0, 0.6, 9.4, "2 Ga + 4 As at 2.66–3.07 Å", 1.38], [-3.1, 1.3, 7.9, "3 As at 2.35–2.39 Å", 0.98], [-4.7, 1.1, 2.9, "4 As + 3 Ga at 2.35–2.91 Å"], [2.2, 4.2, 10.5, "4 As + 5 Ga at 2.44–3.00 Å", 0.69], [0.9, 2.0, 11.5, "1 As + 1 Ga at 2.28 Å", 0.39]]}, "structures_in_r²SCAN": {"about": "Of the main states. Atoms are given in Å from the guest, with z along the line, and at the core y normal to {001}. The crystal's nearest neighbours are 2.45 Å apart. An interstitial's clean site is the six nearest atoms of the clean cell. A Löwdin charge depends on its basis, and suits only a comparison of the two places.", "clean_core": {"period_ang": 4.01, "in_8.02_ang_of_line": {"rings_of_3_4_5_or_7_atoms": {"5": 4, "7": 4}, "atoms_without_their_four_usual_neighbours": {"Ga bonded to 3 As and 1 Ga": 4}}, "shortest_and_longest_bonds_ang": {"Ga–As": [2.37, 2.71], "Ga–Ga": [2.43, 2.44]}, "least_and_greatest_bond_angle_deg": [98, 133]}, "at_the_core": {"ang_from_the_core's_middle": 0.5, "side": "level with its middle", "clean_site's_Voronoi_volume_percent_over_the_crystal's": 8.5, "electron's_potential_energy_at_the_clean_site_over_the_far_atoms'_eV": 0.39, "nearest_atoms": "2 As + 2 Ga at 2.50–2.95 Å", "host_atoms_that_moved_over_0.3_bonds": 0, "Lowdin_charge_e": 1.16, "moment_added_to_the_cell_muB": 0.0, "charge_correction_eV": 0.2, "atoms": ["Zn 0.00 0.00 0.00", "As 0.58 2.18 1.07", "Ga -1.13 -2.18 -0.78", "Ga 1.60 -2.06 -0.76", "As -2.78 -0.36 -0.89", "Ga -2.82 0.82 1.22", "Ga 2.93 1.10 1.18", "As 3.27 -0.31 -0.83", "As 0.28 2.21 -2.85", "Ga -2.20 1.09 -2.87", "Ga 0.36 3.77 -0.89", "Ga -0.96 -2.08 3.20", "As -1.58 -3.41 1.24", "Ga 1.49 -2.05 3.20", "Ga 2.77 1.04 -2.85", "As 2.06 -3.38 1.22", "As -2.72 -0.41 3.27"]}, "in_the_perfect_crystal": {"nearest_atoms": "4 As + 6 Ga at 2.51–2.94 Å", "host_atoms_that_moved_over_0.3_bonds": 0, "Lowdin_charge_e": 1.4, "moment_added_to_the_cell_muB": 0.0, "charge_correction_eV": 0.21, "atoms": ["Zn 0.00 0.00 0.00", "As 2.36 0.84 0.00", "As -1.19 0.84 -2.05", "As 0.00 -2.51 0.00", "As -1.19 0.83 2.05", "Ga 1.19 1.70 -2.07", "Ga 2.40 -1.70 0.00", "Ga 1.19 1.70 2.08", "Ga -1.21 -1.70 -2.07", "Ga -1.21 -1.70 2.08", "Ga -2.41 1.69 0.00"]}}, "notes_on_the_results": {"doubts": ["In r²SCAN the clean cell would itself take up charge at that Fermi level, so the neutral line isn't the true reference there.", "So whatever happens over about 5 Å from a core may owe more to the cell than to a lone dislocation."]}, "run_times": ["r²SCAN relaxation of the host alone in the dipole's cell, with a search for lower electronic states, in our DFT code (560 atoms): 49 s on one H200.", "a search of a defect's sites and shapes, with the learned potential PET-MAD, 2 runs (560 to 576 atoms): 344 to 490 s each on 16 vCPUs (AMD EPYC, Intel Xeon).", "r²SCAN relaxation of the defect in the dipole's cell, with a search for lower electronic states, in our DFT code, 19 runs (561 atoms): 46 to 197 s each on one H100.", "relaxations with a learned potential, and not DFT, 12 runs (561 to 577 atoms): 4 to 21 s each on one shared H100.", "r²SCAN relaxation of the host after the guest has left, in the dipole's cell, with a search for lower electronic states, in our DFT code, 2 runs (560 atoms): 73 to 74 s each on one H100.", "HSE06 single point of the defect in the dipole's cell, with a search for lower electronic states, in our DFT code, 2 runs (561 atoms): 92 s each on one H100.", "HSE06 single point of the host alone in the dipole's cell, with a search for lower electronic states, in our DFT code (560 atoms): 83 s on one H200.", "r²SCAN relaxation of carriers that the clean core traps, in the dipole's cell, with a search for lower electronic states, in our DFT code, 2 runs (560 atoms): 45 to 52 s each on one H200.", "HSE06 single point of carriers that the clean core traps, in the dipole's cell, with a search for lower electronic states, in our DFT code (560 atoms): 82 s on one H200.", "dielectric-dependent r²SCAN hybrid single point of the defect in the dipole's cell, with a search for lower electronic states, in our DFT code (561 atoms): 119 s on one H100.", "dielectric-dependent r²SCAN hybrid single point of the host alone in the dipole's cell, with a search for lower electronic states, in our DFT code (560 atoms): 116 s on one H200.", "r²SCAN relaxation of the host alone in the perfect supercell, with a search for lower electronic states, in our DFT code (576 atoms): 41 s on one H100.", "r²SCAN relaxation of the defect in the perfect supercell, with a search for lower electronic states, in our DFT code, 11 runs (577 atoms): 45 to 229 s each on one H100.", "HSE06 single point of the defect in the perfect supercell, with a search for lower electronic states, in our DFT code, 2 runs (577 atoms): 98 to 100 s each on one H100.", "HSE06 single point of the host alone in the perfect supercell, with a search for lower electronic states, in our DFT code (576 atoms): 87 s on one H200.", "dielectric-dependent r²SCAN hybrid single point of the defect in the perfect supercell, with a search for lower electronic states, in our DFT code (577 atoms): 128 s on one H100.", "dielectric-dependent r²SCAN hybrid single point of the host alone in the perfect supercell, with a search for lower electronic states, in our DFT code (576 atoms): 114 s on one H200."]}